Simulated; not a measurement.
{"fragment": "CCHC(C)CHCCHC", "formula": "C8H3", "face": "Ru(10-11)", "about": "Part of a network of reactions for the thermal atomic layer deposition of Ru on itself. The slab was cut from the crystal at rev-vdW-DF2's lattice (a = 2.711, c = 4.276 Å), and is 6.5 Å thick, with its lowest 50% of atoms held. In rev-vdW-DF2 its surface energy is 10% above that of the lowest face that was tried, (0001). In rev-vdW-DF2's tests of this slab with Cl, CO and an adatom, a finer k-mesh than the energies' moved an energy of adsorption by up to 0.02 eV (1.0%), a wider cell (where the site was the same) by 0.008 eV (0.4%), and more held layers by 0.09 eV (4.8%), where the percentages are of those energies' mean size.", "method": "Plane-wave PAW DFT. rev-vdW-DF2 made the structures and vibrations, from starts that learned potentials proposed, and r²SCAN+rVV10, optB88-vdW and RPBE are single points on those structures. optB88-vdW is close kin to rev-vdW-DF2, so their agreement shows little, and RPBE has no dispersion, so it binds large fragments too weakly. A star marks what is adsorbed. Each fragment is alone in its cell on a clean face, where a film that grows is crowded and rough. Energies are electronic, with no zero-point energy unless they say so. The slab is Ru56, with its lowest 28 atoms held, in a cell of 0.93 nm² by 22.5 Å, with a dipole correction. Its k-mesh is 2×2 shifted for structures and 3×3 for energies, which are extrapolated from a Gaussian smearing of 0.2 eV. Each energy had a search for lower electronic states. rev-vdW-DF2's also tested for a magnet, and the other methods have spin only where it found one. Free molecules and solids were relaxed in rev-vdW-DF2 too, in cells and meshes of their own, and each method has one cutoff for them and the slab. Atoms count as bonded within 1.22 times the sum of their covalent radii plus 0.1 Å, and hollows of different stacking aren't told apart. Wavenumbers are with the slab held still, so by the reduced mass the stretch of a bond to one of its atoms is too low, by up to about half where that atom is much the lighter.", "search": "The learned potential PET-MAD relaxed 112 starts, which were made by docking it at random sites. It then tried 96 changes to the lowest. Another learned potential relaxed 144 more starts. DFT relaxed 5 of the proposed structures.", "known_errors": ["Against 9 binding energies of H, O and small molecules on Ru, Rh and Ir, derived from measurements, the mean absolute error was 0.33 eV (29% of the mean size) in rev-vdW-DF2, 0.49 (43%) in r²SCAN+rVV10, 0.33 (29%) in optB88-vdW and 0.29 (25%) in RPBE. In rev-vdW-DF2, all of them were too strong. RPBE's error is mostly that of NH₃ and two alkanes, which it binds too weakly or not at all. In rev-vdW-DF2, 7 differences between them of over 0.2 eV (0.61 on average) were 25% off, and 100% had the right sign. So rev-vdW-DF2 missed our pass mark (0.2 eV and 25%, with differences under 50% off and 85% right in sign). Trends between faces are barely tested. No measured case had a halogen, a precursor or a large ligand, or was on Mo or a compound.", "A random 75 early fragments were searched again, about three times as hard and from another seed. In rev-vdW-DF2 that found a state over 0.1 eV lower (3% of a mean formation energy) in 6 of them, by at most 0.8 eV. The larger ones among them had had about 50 to 65 starts on PET-MAD, where later ones have 112."], "first_starts_that_became_something_else_on_PET-MAD": {"CCHCCHCCCHC*": 4, "cyclo[C(C)CHC(CHC)CCH]*": 4, "cyclo[C(CHC)CCCHCCH]*": 3, "cyclo[C(C)CHCCCHCCH]*": 3, "others": 14}, "formation_energy_eV": {"reaction": "8 CH4(g) → CCHC(C)CHCCHC* + 14.5 H2(g)", "rev-vdW-DF2": 6.81, "r²SCAN+rVV10": 7.73, "optB88-vdW": 7.25, "RPBE": 9.72, "range": "2.91 eV, 37% of their mean size (0.92 eV without RPBE)", "signs": "agree"}, "in_rev-vdW-DF2": {"bonded": "C to 3 Ru (×2); C to 1 Ru (×4); C to 4 Ru (×2)", "bonds_to_the_slab_Å": {"C1–Ru(s)": [2.01, 2.03, 2.09], "C2–Ru(s)": [2.2], "C4–Ru(s)": [2.05, 2.34, 2.51], "C5–Ru(s)": [2.32], "C7–Ru(s)": [2.19], "C8–Ru(s)": [2.12, 2.13, 2.15, 2.2], "C9–Ru(s)": [2.24], "C11–Ru(s)": [2.09, 2.11, 2.23, 2.27]}, "own_bonds_Å": {"C1–C2": 1.44, "C2–C4": 1.44, "C4–C5": 1.45, "C5–C7": 1.49, "C7–C8": 1.47, "C7–C9": 1.45, "C9–C11": 1.45}, "bader_charge_e": -1.93, "bader_charges_e": {"C1": -0.48, "C2": -0.07, "C4": -0.25, "C5": -0.11, "C7": -0.05, "C8": -0.54, "C9": -0.08, "C11": -0.53}, "work_function_eV": {"clean": 5.2, "with_it": 4.59}, "d_band_centre_of_the_bonded_atoms_when_clean_eV": -1.38, "largest_move_of_a_slab_atom_Å": 0.23, "wavenumbers_cm-1": "219 237 274 293 332 375 398 409 418 455 466 501 528 555 606 622 681 793 827 832 897 1030 1092 1107 1122 1144 1206 1265 1300 1326 2991 2993 3032", "poses_and_their_eV_above_it_on_the_structures_mesh": [["C to 3 Ru (×2); C to 1 Ru (×4); C to 4 Ru (×2)", 0.0], ["C to 4 Ru (×3); C to 1 Ru (×4); C to 2 Ru", 0.4], ["C to 4 Ru (×3); C to 1 Ru (×3); C to 2 Ru", 0.48], ["C to 4 Ru (×2); C to 1 Ru (×4); C to 2 Ru; C to 3 Ru", 0.49]], "structure_Å": "C1 0.00 0.00 1.29; C2 0.22 1.20 2.06; H3 0.85 1.19 2.96; C4 -0.33 2.43 1.55; C5 -0.26 3.78 2.07; H6 0.33 4.04 2.96; C7 -1.48 4.58 1.77; C8 -2.48 3.97 0.87; C9 -1.59 6.02 1.89; H10 -0.88 6.58 2.49; C11 -2.56 6.68 1.03; Ru(s) -1.26 -0.08 -0.28; Ru(s) 1.03 1.30 0.02; Ru(s) -3.91 8.05 0.23; Ru(s) -1.29 2.59 -0.26; Ru(s) 0.97 4.03 0.12; Ru(s) -1.24 5.41 -0.24; Ru(s) -3.88 5.35 0.07; Ru(s) -3.92 2.63 0.05; Ru(s) -1.31 8.08 -0.26"}, "run_times": ["a search for a fragment's poses with the learned potential PET-MAD (67 atoms): 810 s on 16 vCPUs (Intel Xeon).", "relaxations with a learned potential, and not DFT (67 atoms): 14 s on one shared H100.", "rev-vdW-DF2 relaxation of a slab, 6 runs (56 to 67 atoms): 27 to 209 s each on 16 vCPUs (AMD EPYC, Intel Xeon).", "rev-vdW-DF2 single point on a slab, with a search for lower electronic states, 3 runs (56 to 67 atoms): 19 to 495 s each on 16 vCPUs (AMD EPYC, Intel Xeon).", "r²SCAN+rVV10 single point on a slab, with a search for lower electronic states, 2 runs (56 to 67 atoms): 134 to 179 s each on 16 vCPUs (AMD EPYC).", "optB88-vdW single point on a slab, with a search for lower electronic states, 2 runs (56 to 67 atoms): 45 to 142 s each on 16 vCPUs (AMD EPYC, Intel Xeon).", "RPBE single point on a slab, with a search for lower electronic states, 2 runs (56 to 67 atoms): 30 to 65 s each on 16 vCPUs (AMD EPYC, Intel Xeon).", "rev-vdW-DF2 force constants of an adsorbate by finite differences in the DFT code, 2 runs (67 atoms): 546 to 835 s each on 16 vCPUs (Intel Xeon)."]}